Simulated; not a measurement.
{"formula": "Cr", "space_group": "Im-3m", "property": "sound speeds, the Debye temperature, and rough estimates of the thermal conductivity", "method": {"name": "Christoffel's equation for sound, starting from the crystal as relaxed in revTPSS", "program": "VASP 6.6.1", "in_general": "The elastic constants, from strained cells in the ground state's own method, give the speeds and the Debye temperature. Cahill's model gives the conductivity of a glass, and Slack's formula a rough one for the crystal, with no scattering calculated and the anharmonicity guessed from Poisson's ratio. In our test on 51 measured crystals, with r²SCAN's elastic constants, Slack's was typically off by a factor of 2.6, either way. The ground state's own program gives the stresses. Our own scripts fit the elastic constants to them, and apply the published formulas."}, "values": {"longitudinal_sound_speed_of_a_polycrystal_in_km/s": null, "shear_sound_speed_of_a_polycrystal_in_km/s": null, "Debye_mean_of_the_sound_speeds_in_km/s": null, "highest_sound_speed_in_any_direction_in_km/s": null, "lowest_sound_speed_in_any_direction_in_km/s": null, "acoustic_impedance_of_a_polycrystal_in_MRayl": null, "Debye_temperature_from_the_elastic_constants_in_K": null, "least_lattice_thermal_conductivity_at_300_K_by_Cahill's_model_in_W/(m_K)": null, "lattice_thermal_conductivity_at_300_K_by_Slack's_formula_in_W/(m_K)": null}, "structure": {"cell": {"a": 2.846}, "sites": [["Cr", "2a", 0, 0, 0]], "relaxed_in": "revTPSS", "starting_structure": "a measured one from the Crystallography Open Database"}, "notes_on_the_results": {"notes": ["Sound, from the elastic constants by VASP's revTPSS: not settled. A strained cell lies 3.3 meV per atom lower than it would if its stress were linear in the strain, so the stresses give no reliable elastic constants. That can happen where a strain lets an open shell's orbitals or spins settle into another state, or where the crystal is near an instability."]}, "run_times": {"this_calculation": ["The learned potential PET-OMat, finite-difference Hessian to precondition DFT's relaxation, 3 runs (2 atoms): 1 s each on 4 vCPUs (AMD EPYC), summing to 3 s.", "VASP, revTPSS relaxation in a fixed cell for the elastic constants, 2 runs (2 atoms, 29×29×29 k-mesh, spin-polarised, 1 step): 15 to 72 min each on 32 vCPUs (AMD EPYC).", "VASP, revTPSS relaxation in a fixed cell for the elastic constants (2 atoms, 29×29×29 k-mesh, spin-polarised, 1 step): 94 s on 16 vCPUs (AMD EPYC).", "Together these used 47 vCPU-hours."]}}